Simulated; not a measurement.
{"formula": "Y2RhIr", "space_group": "P4/mmm", "property": "electric field gradients and quadrupole couplings", "method": {"name": "r²SCAN", "program": "dft", "known_error": "In our tests on 74 crystals, none a known magnet or with a U, 83 quadrupole couplings lay typically 10% from the measured ones, but small ones can be far off, and in four salts with nearly degenerate d orbitals Fe's Mössbauer splittings were mostly 1.6 to 3 times too large."}, "notes": ["Spin–orbit coupling is left out, which can move the gradients at and beside Ir. In our tests it moved some heavy elements' by next to nothing, and Bi's in Bi₂Se₃ by over half.", "The gradients are those of the magnetic state, whose order, uneven filling of the orbitals or slight distortion can give a site a gradient or an asymmetry that the structure's symmetry forbids."], "caution": "Some of these results are doubtful; see the notes after them.", "values": {"sites": null}, "structure": {"cell": {"a": 3.419, "c": 6.825}, "sites": [["Y", "2g", 0, 0, 0.2512], ["Rh", "1c", 0.5, 0.5, 0], ["Ir", "1d", 0.5, 0.5, 0.5]], "relaxed_in": "r²SCAN", "starting_structure": "a calculated one from the Open Quantum Materials Database"}, "ground_state": {"method": "r²SCAN", "program": "dft", "energy_above_hull_meV_per_atom": 16, "magnetic_order": "ferromagnetic"}, "notes_on_the_results": {"notes": ["The gradients are for atoms at rest. Vzz is the tensor's principal value of largest size, in 10²¹ V/m², and η its asymmetry. C_Q is the size of eQVzz/h, for ¹⁹¹Ir, which has spin 3/2 and Q = +816 mb (Stone, IAEA, INDC(NDS)-0833, 2021). None is given as a value, since a gradient at Ir didn't settle.", "The gradient at Ir didn't settle, since its Vzz of about −0.17 changes by 0.29 on a coarser mesh of k-points.", "Vzz at other sites: Y +0.12, Rh −0.91.", "At another element's site that isn't called unsure, a coarser mesh of k-points may change the gradient by up to a quarter, or by 0.04 × 10²¹ V/m² where it is small.", "The remaining notes are on the crystal's structure and ground state.", "The crystal lies 16 meV per atom above another structure of this formula, one from the Materials Project in space group Fm-3m.", "DFT often gives a metal weak moments that the real one lacks, so this one's may not be real."]}, "run_times": {"this_property": ["r²SCAN single point with electric field gradients, 2 runs (4 atoms, spin-polarised, 800 eV cutoff): 94 s (5,054 k-points) and 3.8 min (12,672 k-points) on 16 vCPUs (Intel Xeon)."]}}